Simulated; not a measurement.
{"formula": "Ca2YSbO6", "space_group": "Pc", "property": "piezoelectric response", "method": {"name": "r²SCAN, from the Berry phases and stresses of strained cells, the Born charges and the vibrations at Γ, at 0 K", "program": "dft", "known_error": "In our tests of r²SCAN on three crystals like wurtzite, d₃₃ was 2 to 20% from the measured one, and a soft crystal's coefficients, or those whose electrons' and atoms' parts largely cancel, can be much further off."}, "notes": ["The coefficients are the independent ones of one domain, in Voigt's notation, with x along a and y in the plane of a and b. e is for a held strain, and d for a free crystal. Both change sign in the inverted crystal.", "The values leave out spin–orbit coupling.", "The remaining notes are on the crystal's structure and ground state.", "The gap in r²SCAN is typically 20 to 30% too narrow, by our tests."], "structure": {"cell": {"a": 5.541, "b": 5.836, "c": 9.735, "beta": 124.14}, "sites": [["Ca", "2a", 0, 0.198, 0], ["Ca", "2a", 0.2304, 0.245, 0.7466], ["Y", "2a", 0.4531, 0.3133, 0.4886], ["Sb", "2a", 0.7325, 0.2456, 0.2478], ["O", "2a", 0.0873, 0.0751, 0.3083], ["O", "2a", 0.393, 0.4288, 0.1975], ["O", "2a", 0.5012, 0.046, 0.6716], ["O", "2a", 0.6217, 0.318, 0.0194], ["O", "2a", 0.8208, 0.1857, 0.4749], ["O", "2a", 0.9948, 0.4793, 0.8285]], "relaxed_in": "r²SCAN", "starting_structure": "a guess, made by putting other elements into another crystal's structure, and relaxing or resizing it with learned potentials"}, "values": {"largest_longitudinal_e_C_per_m2": 0.6, "largest_longitudinal_d_pC_per_N": 9.1, "largest_shear_d_pC_per_N": 15.5, "size_of_hydrostatic_d_pC_per_N": 4.0, "largest_longitudinal_g_mV_m_per_N": 28.0, "largest_thickness_coupling_k2_percent": 0.9, "largest_shear_thickness_coupling_k2_percent": 3.8, "largest_clamped_film_e31f_C_per_m2": 1.63, "largest_harvesting_figure_GPa": 8.6, "e_C_per_m2": {"e11": 0.09, "e12": 0.24, "e13": 0.1, "e15": 0.4, "e24": -0.24, "e26": 0.05, "e31": -1.0, "e32": -0.67, "e33": -0.08, "e35": -0.72}, "d_pC_per_N": {"d11": 0.3, "d12": 1.7, "d13": -0.9, "d15": 7.5, "d24": -3.2, "d26": 0.6, "d31": -5.0, "d32": -3.1, "d33": 4.2, "d35": -14.8}, "elastic_constants_GPa": {"C11": 232, "C12": 98.4, "C13": 83.1, "C22": 270, "C23": 86.5, "C33": 202, "C44": 75.6, "C55": 60.1, "C66": 70.7, "C15": -8.0, "C25": -20.4, "C35": 16.2, "C46": -3.7}}, "ground_state": {"method": "r²SCAN", "program": "dft", "energy_above_hull_meV_per_atom": 13, "magnetic_order": "none"}, "notes_on_the_results": {"notes": ["The longitudinal e is largest in size along (x, y, z) = (0.57, 0.00, 0.82), at −0.60 C/m². Of that, +0.08 comes from the electrons with the atoms held, and −0.68 from the atoms' shifts, to which the vibration at 70 cm⁻¹ (47% O, 35% Y and 14% Sb, by kinetic energy) gives −0.83.", "A plate's most nearly longitudinal thickness vibration has a coupling k² of up to 0.9%, with the plate's normal along (x, y, z) = (0.63, 0.00, 0.78). Along it, the static permittivity with the cell held is 19.3, and the stiffness against stretching is 220 GPa. A shear thickness vibration's k² is up to 3.8%, with the normal along (x, y, z) = (0.25, 0.00, 0.97). Its motion is along (x, y, z) = (0.95, 0.00, −0.32), with an e of 0.71 C/m² in size and a stiffness at zero field of 50.8 GPa. The static permittivity along that normal is 27.9.", "In a film that its substrate holds in the plane, the transverse coefficient e₃₁,f, which is the charge on its faces for a stretch in the plane, is up to 1.63 C/m² in size, with the film's normal along (x, y, z) = (−0.47, 0.00, 0.88). With that normal, e₃₁,f is −1.63 C/m² for a stretch along (x, y, z) = (0.88, 0.00, 0.47), against −0.95 for one across that. Of the −1.63, +0.11 comes from the electrons with the atoms held, and −1.74 from the atoms' shifts, to which the vibration at 70 cm⁻¹ (47% O, 35% Y and 14% Sb, by kinetic energy) gives −2.13. The harvesting figure e₃₁,f²/ε is up to 8.6 GPa, with the normal along (x, y, z) = (−0.50, 0.00, 0.86), where the film's relative permittivity is 34.8.", "In size, the largest longitudinal d is 9.1 pC/N, along (x, y, z) = (−0.50, 0.00, 0.87). The largest voltage coefficient g of a plate with electrodes on its faces, which is d over the free crystal's permittivity, both along its normal, is 28.0 mV m/N, along c, which is (x, y, z) = (−0.56, 0.00, 0.83). The largest shear coefficient of any cut is 15.5 pC/N in size, with the field along (x, y, z) = (0.14, 0.00, 0.99), and the shear in a plane that contains the field. The hydrostatic coefficient, which is the polarisation that an equal pressure on all sides gives, is 4.0 pC/N in size.", "The remaining notes are on the crystal's structure and ground state.", "The crystal lies 13 meV per atom above another structure of this formula, one from our own calculations in space group P2_1/c."]}, "run_times": {"this_property": ["r²SCAN DFPT Γ-point phonons, permittivity and Born charges with their ground state (20 atoms, 36 k-points, further k-points of its own for the field's response): 1.7 min on 16 vCPUs (Intel Xeon).", "r²SCAN single point with Berry-phase polarisation, 5 runs (20 atoms, 75 k-points): 28 to 30 s each on 4 vCPUs (Intel Xeon), summing to 2.4 min.", "r²SCAN single point with Berry-phase polarisation, 4 runs (20 atoms, 75 k-points): 16 to 27 s each on 16 vCPUs (Intel Xeon), summing to 80 s.", "Together these used 58 vCPU-minutes."]}}